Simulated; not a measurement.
{"formula": "AsI3", "space_group": "R-3", "property": "the gap in a hybrid made for molecules, with unscreened exchange at long range", "method": {"name": "a long-range corrected hybrid, starting from the crystal as relaxed in r²SCAN+rVV10", "program": "dft", "settings": {"hybrid": "LC-wPBE"}, "run_in": "LC-ωPBE", "as_run": ["The DFT code calculated the crystal as relaxed in r²SCAN+rVV10, with no atom moved, in LC-ωPBE, which has no exact exchange at short range and 100% at long range, on PBE."], "in_general": "CAM-B3LYP (Yanai et al., 2004) and LC-ωPBE (Vydrov and Scuseria, 2006) lack a crystal's screening. Spin–orbit coupling and zero-point motion are left out. Allowing for those, in our tests CAM-B3LYP's gaps were 1 to 3 eV too wide in semiconductors and main-group oxides, and LC-ωPBE's 4 to 5, reaching 5 and 7 with partly filled d shells. CAM-B3LYP was within about 1 eV in alkali halides and alkaline-earth fluorides. The DFT code gives the levels and the moments. Our own scripts find the band edges, taking levels between the k-mesh's points from a like hybrid of shorter range.", "caveats": ["Spin–orbit coupling, which is left out, may narrow this gap. In our tests on 207 iodides, pooled over methods from PBE and r²SCAN to hybrids and G₀W₀, it took 0.2 eV off the gap in the median, and up to 0.5."]}, "notes": ["The DFT code calculated the crystal as relaxed in r²SCAN+rVV10, with no atom moved, in LC-ωPBE, which has no exact exchange at short range and 100% at long range, on PBE."], "structure": {"cell": {"a": 7.156, "c": 20.419}, "sites": [["As", "6c", 0, 0, 0.1824], ["I", "18f", 0.0055, 0.3251, 0.7495]], "relaxed_in": "r²SCAN+rVV10", "starting_structure": "a measured one from the Crystallography Open Database"}, "values": {"band_gap_by_LC-ωPBE_in_eV": 7.14}, "notes_on_the_results": {"notes": ["Band gap (LC-ωPBE): 7.14 eV, indirect, from the zone-boundary point k = (0, 0, 1.5) to a point near k = (0.24, −0.1, 0.24). The least direct gap is 7.26 eV, at the zone-boundary point k = (0, 0, 1.5). Spin–orbit coupling, which is left out, may narrow this gap. In our tests on 207 iodides, pooled over methods from PBE and r²SCAN to hybrids and G₀W₀, it took 0.2 eV off the gap in the median, and up to 0.5. r²SCAN+rVV10's own gap is 2.33 eV, from a point near k = (0.19, −0.11, 0.67) to a point near k = (0.24, −0.1, 0.24), and its least direct gap is 2.38 eV. Here k is in the reciprocal axes of the conventional cell."]}, "run_times": {"this_calculation": ["LC-ωPBE single point (8 atoms, 50 k-points): 59 s on 16 vCPUs (Intel Xeon).", "The DFT code, double-range-separated hybrid single point with band energies (8 atoms, 50 k-points, bands at 5 k-points): 2.1 min on 16 vCPUs (AMD EPYC).", "Together these used 50 vCPU-minutes."]}}